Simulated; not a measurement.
{"formula": "Sr2SnSe5", "space_group": "P2_12_12", "property": "relaxed structure and ground state", "method": {"name": "MS2", "program": "VASP 6.6.1", "in_general": "The crystal is relaxed with density functional theory in VASP, a plane-wave PAW code, using MS2, a meta-GGA functional, with spin. DFT starts from a learned potential's guess (PET-MAD or PET-OMat) where that lies near the starting structure, and from the starting structure too where the guess goes far. A few collinear magnetic orders are tried wherever a moment survives, and the relaxation keeps the starting symmetry unless such an order lowers it. All this is at 0 K, for perfectly ordered crystals, without zero-point energy, spin–orbit coupling, a Hubbard U or long-range dispersion forces. VASP gives the energies, forces and stresses, and our own optimiser moves the atoms and the cell, with the stress corrected for the finite cutoff. In our tests, runs on one structure settled in states up to 0.17 eV per atom apart, and volumes were up to 8% too small."}, "structure": {"cell": {"a": 12.16, "b": 16.586, "c": 8.657}, "sites": [["Sr", "4c", 0.1155, 0.1783, 0.2563], ["Sr", "4c", 0.1187, 0.1791, 0.7583], ["Sr", "4c", 0.2466, 0.4302, 0.2415], ["Sr", "4c", 0.2487, 0.4291, 0.7392], ["Sn", "4c", 0.0533, 0.606, 0.504], ["Sn", "4c", 0.0892, 0.6714, 0.9842], ["Se", "2a", 0, 0, 0.3503], ["Se", "2a", 0, 0, 0.844], ["Se", "2b", 0, 0.5, 0.2769], ["Se", "2b", 0, 0.5, 0.7243], ["Se", "4c", 0.0573, 0.89, 0.514], ["Se", "4c", 0.061, 0.8912, 0.0125], ["Se", "4c", 0.1223, 0.3246, 0.9945], ["Se", "4c", 0.1323, 0.3185, 0.4945], ["Se", "4c", 0.1265, 0.7365, 0.7167], ["Se", "4c", 0.1305, 0.7486, 0.2324], ["Se", "4c", 0.2411, 0.072, 0.5136], ["Se", "4c", 0.2477, 0.5699, 0.9867]], "relaxed_in": "MS2", "starting_structure": "a measured one from the Crystallography Open Database", "before_relaxation": {"space_group": "P2_12_12", "cell": {"a": 12.057, "b": 16.583, "c": 8.639}, "sites": [["Sr", "4c", 0.1148, 0.1787, 0.2545], ["Sr", "4c", 0.1172, 0.1793, 0.7584], ["Sr", "4c", 0.2457, 0.4294, 0.2415], ["Sr", "4c", 0.247, 0.4291, 0.7404], ["Sn", "4c", 0.053, 0.6034, 0.5], ["Sn", "4c", 0.0927, 0.674, 0.9855], ["Se", "2a", 0, 0, 0.3489], ["Se", "2a", 0, 0, 0.8433], ["Se", "2b", 0, 0.5, 0.273], ["Se", "2b", 0, 0.5, 0.7204], ["Se", "4c", 0.0579, 0.8914, 0.5117], ["Se", "4c", 0.061, 0.8933, 0.0115], ["Se", "4c", 0.1179, 0.3254, 0.9945], ["Se", "4c", 0.1279, 0.3186, 0.495], ["Se", "4c", 0.1309, 0.7389, 0.723], ["Se", "4c", 0.1333, 0.7482, 0.2344], ["Se", "4c", 0.2424, 0.0731, 0.5132], ["Se", "4c", 0.2454, 0.5698, 0.9876]]}}, "values": {"volume_Å3_per_atom": 27.28, "density_g_per_cm3": 5.24, "formation_energy_eV_per_atom": -1.27, "band_gap_eV": 1.27, "least_direct_gap_eV": 1.33, "magnetic_order": "none"}, "measured": ["Measured at an unlisted temperature: a = 12.057 Å, b = 16.583 Å and c = 8.639 Å (Assoud et al., Chemistry of Materials, 2004; COD 4000404). The relaxed volume is 1.1% larger. In the measured cell, the relaxed fractional coordinates put every atom within 0.09 Å of its measured place."], "notes_on_the_results": {"notes": ["Relaxed Sr₂SnSe₅: space group P2_12_12, 64 atoms in the primitive cell, 27.28 Å³ per atom, 5.24 g/cm³", "Neighbours: Sr1, Sr2, Sr3 and Sr4 have 9 Se at 3.11 to 3.58 Å. Sn1 has 6 Se (5 at 2.57 to 2.98 and 1 at 3.46 Å). Sn2 has 4 Se at 2.55 to 2.59 Å [SnSe₄, with angles of 99 to 140°]. Se1 and Se2 have 2 Se at 2.41 to 2.44 Å (106 to 108° apart) and 4 Sr at 3.36 to 3.38 Å. Se3 and Se4 have 2 Sn at 2.67 to 2.72 Å (87 to 89° apart) and 2 Sr at 3.23 to 3.25 Å. Se5 and Se6 have 1 Se at 2.41 to 2.44 Å and 4 Sr at 3.22 to 3.31 Å. Se7, Se8, Se11 and Se12 have 1 Sn at 2.56 to 2.58 Å and 4 Sr at 3.11 to 3.32 Å. Se9 has 2 Sn at 2.59 and 2.98 Å (101° apart) and 3 Sr (1 at 3.29, 1 at 3.31 and 1 at 3.58 Å). Se10 has 2 Sn at 2.55 and 3.46 Å and 3 Sr (1 at 3.23, 1 at 3.26 and 1 at 3.35 Å). The shortest Sn–Sn distance is 3.75 Å.", "Formation energy: −1.270 eV per atom, from fcc Sr (space group Fm-3m), white Sn (space group I4_1/amd; MS2 puts this form 101 meV per atom lower than grey Sn) and trigonal Se (space group P3_121).", "Magnetism: no moments survive from a start with parallel spins.", "Band gap (MS2): 1.27 eV, indirect, from a point near k = (0.14, 0.39, 0) to Γ. At their nearest, the two edges' k-points lie 0.16 Å⁻¹ apart. The least direct gap is 1.33 eV, at Γ. Here k is in the reciprocal axes of the conventional cell."]}, "run_times": {"this_calculation": ["The learned potential PET-MAD, first guess at the structure, which DFT may not use (64 atoms): 13 s on 4 vCPUs (AMD EPYC).", "VASP, MS2 single point, 2 runs (64 atoms): 35 min (4 k-points, spin-polarised, light settings) and 47 min (12 k-points) on 16 vCPUs.", "The learned potential PET-OMat, finite-difference Hessian to precondition DFT's relaxation (64 atoms): 15 s on 4 vCPUs (Intel Xeon).", "VASP, MS2 relaxation (64 atoms, 4 k-points, 4 steps): 80 min on 16 vCPUs (AMD EPYC).", "VASP, MS2 single point with band energies (64 atoms, 8 k-points, bands at 63 k-points): 4.3 h on 16 vCPUs (AMD EPYC).", "Together these used 112 vCPU-hours."]}}